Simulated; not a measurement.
{"formula": "Mg8Ir2Au", "space_group": "C2/m", "property": "relaxed structure and formation energy", "method": {"name": "r²SCAN", "program": "dft", "known_error": "On alloys and other crystals with few anions or none in our tests, it missed measured formation enthalpies by 0.05 eV per atom and volumes by 1.5% on average. Its competing phases and elements may have used any of our builds. Put on one zero, their energies agreed within 0.13 meV per atom in nine of ten, but about one magnetic run in fifty ended in another state."}, "notes": ["A learned potential took the relaxation's first steps, and DFT finished it. No distortion of lower symmetry was looked for, except any that an order of spins or orbitals brings, so the crystal may be unstable against one.", "The values with spin–orbit coupling rest on a further run, with no atom moved. All the others leave it out.", "The hull is built from a list of measured and predicted phases of these elements, in the same method. Most of those were relaxed by a learned potential and then loosely by DFT, which in a few left the potential's cell as it was.", "In our tests the cohesive energies of 22 transition metals missed by 0.4 eV per atom on average, and a compound carries its elements' errors in proportion.", "The states at the Fermi level are averaged over about 0.1 eV.", "A label such as Mg1 counts that element's sites, in the structure's order.", "The formation energy is relative to hcp Mg, fcc Ir and fcc Au.", "Our list of phases has no other structure of this formula, so none was compared."], "structure": {"cell": {"a": 14.649, "b": 4.468, "c": 6.611, "beta": 113.23}, "sites": [["Mg", "4i", 0.1253, 0, 0.4397], ["Mg", "4i", 0.17, 0, 0.913], ["Mg", "4i", 0.3271, 0, 0.769], ["Mg", "4i", 0.4755, 0, 0.2651], ["Ir", "4i", 0.3065, 0, 0.3372], ["Au", "2a", 0, 0, 0]], "relaxed_in": "r²SCAN", "before_relaxation": {"source": "a calculated one from the Alexandria database", "space_group": "C2/m", "cell": {"a": 14.823, "b": 4.488, "c": 6.704, "beta": 113.61}, "sites": [["Mg", "4i", 0.1225, 0, 0.4416], ["Mg", "4i", 0.1705, 0, 0.9138], ["Mg", "4i", 0.3248, 0, 0.7619], ["Mg", "4i", 0.4755, 0, 0.2653], ["Ir", "4i", 0.3075, 0, 0.3357], ["Au", "2a", 0, 0, 0]]}}, "values": {"formation_energy_eV_per_atom": -0.361, "energy_above_hull_meV_per_atom": 34, "cohesive_energy_eV_per_atom": 3.21, "band_gap_eV": 0.0, "states_at_fermi_level_per_eV_per_atom": 0.34, "unenhanced_sommerfeld_coefficient_mJ_per_K2_per_mol_of_atoms": 0.8, "density_g_per_cm3": 6.48, "volume_Å3_per_atom": 18.07, "magnetic_order": "none", "formation_energy_with_spin_orbit_eV_per_atom": -0.353, "band_gap_with_spin_orbit_eV": 0.0, "states_at_fermi_level_with_spin_orbit_per_eV_per_atom": 0.34, "dimensions_of_bonding": 3, "is_polar": false, "nearest_neighbours_Å": {"Mg–Ir": 2.65, "Mg–Au": 2.76}, "neighbours": {"Mg1": "3 Ir (2 at 2.65 and 1 at 2.99 Å), 1 Au at 2.76 Å and 6 Mg at 2.85 to 3.02 Å", "Mg2": "3 Ir (1 at 2.73 and 2 at 2.88 Å), 1 Au at 2.77 Å and 8 Mg at 2.82 to 3.11 Å [distorted cuboctahedron]", "Mg3": "3 Ir (1 at 2.75 and 2 at 2.87 Å), 8 Mg at 2.82 to 3.14 Å and 2 Au at 3.27 Å", "Mg4": "2 Ir at 2.70 and 3.24 Å, 7 Mg at 2.90 to 3.14 Å and 2 Au at 2.95 Å", "Ir": "11 Mg at 2.65 to 3.24 Å", "Au": "12 Mg at 2.76 to 3.27 Å [cuboctahedron]"}, "shortest_distances_of_other_pairs_Å": {"Ir–Ir": 3.9}, "lowest_mixture_of_other_formulas": [{"formula": "Mg3Ir", "space_group": "P6_3cm", "share_of_atoms": 0.727, "formation_energy_eV_per_atom": -0.35, "structure_is_from": "the Materials Project"}, {"formula": "Mg2Au", "space_group": "Pnma", "share_of_atoms": 0.273, "formation_energy_eV_per_atom": -0.512}], "energy_above_that_mixture_meV_per_atom": 34}, "notes_on_the_results": {"notes": ["No lower state came from starting with parallel or opposed spins."]}, "run_times": {"relaxation_and_ground_state": ["The learned potential PET-MAD, first guess at the structure, which DFT may not use (11 atoms): 13 s on 4 vCPUs (AMD EPYC).", "r²SCAN single point, 5 runs (11 atoms): from 15 s (160 k-points, light settings) to 19 s (48 k-points, spin-polarised) on 4 vCPUs (AMD EPYC), summing to 83 s.", "r²SCAN single point, 8 runs: from 8 s (11 atoms, 160 k-points, spin-polarised, light settings) to 29 s (22 atoms, 96 k-points, spin-polarised, light settings) on 16 vCPUs (AMD EPYC), summing to 2.1 min.", "r²SCAN relaxation, 2 runs (11 atoms, 5 steps): 12 s (192 k-points) and 23 s (480 k-points) on 16 vCPUs (AMD EPYC).", "r²SCAN single point with band energies (11 atoms, 243 k-points, bands at 296 k-points): 13 s on 16 vCPUs (AMD EPYC).", "r²SCAN single point with density of states (11 atoms, 135 k-points, 1,080-point k-mesh for the density of states): 11 s on 16 vCPUs (AMD EPYC).", "r²SCAN+SOC single point with density of states (11 atoms, 135 k-points, 1,080-point k-mesh for the density of states): 42 s on 16 vCPUs (AMD EPYC).", "Together these used 67 vCPU-minutes."]}}